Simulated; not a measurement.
{"formula": "PbZrO3", "space_group": "Pbam", "property": "a dopant's or impurity's charge states, levels and formation energy", "of": {"defect": "Sr on Zr's site"}, "series": ["Guests on Zr's site in PbZrO3 (Pbam)", "Sr on Zr's site in different crystals"], "results": {"r²SCAN": {"method": {"name": "r²SCAN supercell at one k-point, searched from several starting structures in PBEsol, corrected for its size, and set against HSE06's band edges, with the energies of the states that are stable or nearly so from a larger supercell of 160 atoms", "program": "VASP 6.6.1 for the supercells and the alignment of the band edges, and our DFT code for the host's permittivities, gap in HSE06 and competing phases, with our own scripts for the search, the relaxations and the size correction", "known_error": "As it's run here, against 16 measured levels of s and p elements on a site (12 in Si or Ge), this method was 0.09 eV off on average, or 7% of the gap (34% at worst), where guessing mid-gap is 31% off. That passed our mark. It gave no value for 2 more. The tests of the method as it's run here weren't blind: the calculation, and our rules for which values count, were refined after results on those cases had been seen, though nothing was fitted to them. Formation energies were checked only for 8 interstitial 3d metals in Si, and were 0.43 eV (16%) from measured ones on average, and mostly too low.", "formation_energies": "They are VASP's, all lowered by 0.06 eV, which is our DFT code's difference from it on single points at a charge of −2, each with its own elements. That is because VASP's PAW files here are lighter."}, "values": {"host_band_gap_in_HSE06_eV": 3.85, "stable_charges": [0, -2], "further_charges_may_be_stable": true, "transition_levels": [{"charges": "0/-2", "above_valence_band_eV": 0.81, "below_conduction_band_eV": 3.05}], "formation_energy_with_fermi_level_at_valence_band_top_eV": {"0": 2.93, "-1": 3.98, "-2": 4.54}, "formation_energy_with_fermi_level_in_mid_gap_eV": 0.68, "growth_for_these_energies": {"favours_the_defect": "most", "chemical_potentials_from_elements_at_0_K_eV": {"Sr": -5.67, "Zr": -9.04}, "in_equilibrium_with": ["the phases into which the crystal would decompose, in its place", "O₂ gas at 1000 K and 1 bar", "solid Sr₂Zr₇O₁₆ from the Materials Project", "solid ZrO₂ from the Materials Project"]}}, "bader_charges": {"method": "Bader's partition of r²SCAN's density in our DFT code, on VASP's structures and spins, in units of e. They are usually much smaller than formal charges.", "by_the_cell's_charge": {"0": {"guest": 1.59, "atom_that_it_replaces": 2.67, "nearest_neighbours": [{"element": "O", "count": 6, "mean_charge": -1.3, "in_the_perfect_crystal": -1.35}]}, "−2": {"guest": 1.57, "atom_that_it_replaces": 2.67, "nearest_neighbours": [{"element": "O", "count": 6, "mean_charge": -1.33, "in_the_perfect_crystal": -1.35}]}}}, "second_code": {"method": "Our DFT code repeated the stable states in r²SCAN as single points on VASP's structures and spins, with its own PAW files and its own energies of the elements. It then searched each for a lower electronic state, with the spin free and the atoms held. The structures, the band edges, any change in a larger supercell and any hydrogen-like estimate are taken from the first calculation, so those aren't checked.", "levels_above_valence_band": {"(0/−2)": {"VASP_eV": 0.81, "dft_eV": 0.82, "difference_as_percent_of_the_gap": 0.4}}, "formation_energy_from_the_elements_in_mid_gap": {"VASP_eV": 4.12, "dft_eV": 4.06, "difference_as_percent": -1.4}, "search_by_charge": {"0": "It found no state more than 0.05 eV lower.", "−2": "It found no state more than 0.05 eV lower."}}}, "HSE06": {"method": {"name": "HSE06 supercell at one k-point, with the atoms relaxed from where r²SCAN left them after a search in PBEsol, and also from where the other hybrid did, and corrected for its size, with r²SCAN's changes of energy in a larger supercell of 160 atoms", "program": "Our DFT code, after the semilocal runs in VASP 6.6.1, with our own scripts for the search, the relaxations and the size correction", "known_error": "As it's run here, against 18 measured levels of s and p elements on a site (13 in Si or Ge), this method was 0.08 eV off on average, or 9% of the gap (36% at worst), and mostly too high, where guessing mid-gap is 32% off. That passed our mark. The tests of the method as it's run here weren't blind: the calculation, and our rules for which values count, were refined after results on those cases had been seen, though nothing was fitted to them."}, "values": {"host_band_gap_eV": 3.93, "stable_charges": [0, -2], "further_charges_may_be_stable": true, "transition_levels": [{"charges": "0/-2", "above_valence_band_eV": 0.78, "below_conduction_band_eV": 3.15}]}}, "DD-RSH-CAM": {"method": {"name": "DD-RSH-CAM supercell at one k-point, with the atoms relaxed from where r²SCAN left them after a search in PBEsol, and also from where the other hybrid did, and corrected for its size, with r²SCAN's changes of energy in a larger supercell of 160 atoms", "program": "Our DFT code, after the semilocal runs in VASP 6.6.1, with our own scripts for the search, the relaxations and the size correction", "known_error": "As it's run here, against 16 measured levels of s and p elements on a site (13 in Si or Ge), this method was 0.10 eV off on average, or 10% of the gap (42% at worst), and mostly too high, where guessing mid-gap is 31% off. That passed our mark. It gave no value for 2 more. The tests of the method as it's run here weren't blind: the calculation, and our rules for which values count, were refined after results on those cases had been seen, though nothing was fitted to them."}, "values": {"host_band_gap_eV": 4.42, "stable_charges": [0, -2], "further_charges_may_be_stable": true, "transition_levels": [{"charges": "0/-2", "above_valence_band_eV": 1.07, "below_conduction_band_eV": 3.35}]}}}, "formation_energy_from_the_elements_in_mid_gap": {"about": "The guest comes from its element at 0 K, and any atom that it replaces returns to its own, so no compound limits their chemical potentials. The Fermi level is in the middle of HSE06's gap, and each method has its own lowest charge there. The elements have r²SCAN's structures and magnetic orders in each method, but for weak moments and moves worth under 0.05 eV, and any change that r²SCAN found in a larger supercell is added in each. Unless it's noted otherwise, the r²SCAN and rev-vdW-DF2 values are VASP's, shifted by our DFT code's difference from it on single points in r²SCAN. The HSE06 value comes from the same code and supercells as its levels, with no dispersion forces. The rev-vdW-DF2 value comes from single points in VASP on r²SCAN's structures and spins, at each charge within 0.5 eV of the lowest in r²SCAN. HSE06's and rev-vdW-DF2's formation energies haven't been checked against measurements. HSE06's value rests on elemental Zr, and a hybrid is poorly suited to a metal with partly filled d bands.", "r²SCAN": {"program": "VASP, shifted towards our DFT code", "charge": -2, "energy_eV": 4.06}, "HSE06": {"program": "our DFT code", "charge": -2, "energy_eV": 4.11, "by_charge_with_fermi_level_at_valence_band_top_eV": {"0": 6.48, "−2": 8.03}}, "rev-vdW-DF2": {"program": "VASP, shifted towards our DFT code", "charge": -2, "energy_eV": 3.66}, "agreement": {"on_the_sign": "they agree", "spread_eV": 0.45, "spread_as_percent_of_the_mean_size": 11}}, "explaining_quantities": {"about": "These are for the first supercell, and the charges that came out stable, except those whose energy is only an estimate. Each functional relaxes from the last one's structure, and stops once it's predicted to gain under 8 meV more (16 in r²SCAN, after its first step), so distances may be a few hundredths of an Å off its own minimum, or still the last one's. One k-point can split bonds that should be equal, by as much as 6% for a soft centre in a narrow gap, and so a splitting of that size doesn't show a real distortion. A guest's move off its site may be false too. Orbitals are Kohn–Sham ones at the supercell's one k-point, which misses the band edges, and count from that functional's own valence-band top with no correction for the cell's charge, so they aren't transition levels. The nearest atoms needn't all be bonded.", "host_band_edges_on_r²SCAN's_structure_with_the_mean_potentials_aligned": {"r²SCAN": {"valence_band_top_eV": 0.0, "conduction_band_bottom_eV": 3.27}, "HSE06": {"valence_band_top_eV": -0.44, "conduction_band_bottom_eV": 3.41}}, "host_static_permittivity_in_r²SCAN_principal_values": [45.6, 101.4, 156.6], "r²SCAN": {"moments_and_shares": "within VASP's atomic spheres", "nearest_atoms_of_the_replaced_atom_Å": {"O": [2.05, 2.06, 2.1, 2.11, 2.16, 2.21]}, "by_charge": {"0": {"nearest_atoms_Å": {"O": [2.34, 2.37, 2.39, 2.42, 2.46, 2.55]}, "guest_off_its_site_Å": 0.25, "largest_move_of_a_host_atom_Å": 1.02, "the_cell's_moment_μB": 0, "highest_filled_orbital": {"eV": -0.03, "percent_on_the_guest": 0}, "lowest_empty_orbital": {"eV": 1.67, "percent_on_the_guest": 0}}, "-2": {"nearest_atoms_Å": {"O": [2.31, 2.35, 2.42, 2.43, 2.47]}, "guest_off_its_site_Å": 0.17, "largest_move_of_a_host_atom_Å": 0.57, "the_cell's_moment_μB": 0, "highest_filled_orbital": {"eV": -0.08, "percent_on_the_guest": 0}, "lowest_empty_orbital": {"eV": 3.84, "percent_on_the_guest": 1}}}}, "HSE06": {"moments_and_shares": "Hirshfeld's and Voronoi's, in our DFT code", "nearest_atoms_of_the_replaced_atom_Å": {"O": [2.03, 2.05, 2.09, 2.11, 2.16, 2.22]}, "by_charge": {"0": {"nearest_atoms_Å": {"O": [2.36, 2.39, 2.42, 2.46, 2.57]}, "guest_off_its_site_Å": 0.24, "largest_move_of_a_host_atom_Å": 1.05, "the_cell's_moment_μB": 0, "highest_filled_orbital": {"eV": -0.11, "percent_on_the_guest": 0}, "lowest_empty_orbital": {"eV": 2.5, "percent_on_the_guest": 0}}, "-2": {"nearest_atoms_Å": {"O": [2.32, 2.32, 2.35, 2.42, 2.44, 2.48]}, "guest_off_its_site_Å": 0.16, "largest_move_of_a_host_atom_Å": 0.57, "the_cell's_moment_μB": 0, "highest_filled_orbital": {"eV": -0.16, "percent_on_the_guest": 0}, "lowest_empty_orbital": {"eV": 4.52, "percent_on_the_guest": 1}}}}, "DD-RSH-CAM": {"moments_and_shares": "Hirshfeld's and Voronoi's, in our DFT code", "nearest_atoms_of_the_replaced_atom_Å": {"O": [2.01, 2.05, 2.09, 2.1, 2.13, 2.25]}, "by_charge": {"0": {"nearest_atoms_Å": {"O": [2.35, 2.35, 2.39, 2.42, 2.46, 2.61]}, "guest_off_its_site_Å": 0.26, "largest_move_of_a_host_atom_Å": 1.1, "the_cell's_moment_μB": 0, "highest_filled_orbital": {"eV": -0.19, "percent_on_the_guest": 0}, "lowest_empty_orbital": {"eV": 3.28, "percent_on_the_guest": 1}}, "-2": {"nearest_atoms_Å": {"O": [2.3, 2.3, 2.34, 2.43, 2.45, 2.5]}, "guest_off_its_site_Å": 0.18, "largest_move_of_a_host_atom_Å": 0.56, "the_cell's_moment_μB": 0, "highest_filled_orbital": {"eV": -0.25, "percent_on_the_guest": 0}, "lowest_empty_orbital": {"eV": 5.06, "percent_on_the_guest": 1}}}}}, "structure": {"host": {"relaxed_in": "r²SCAN", "relaxed_by": "our DFT code", "cell": {"a": 5.916, "b": 11.826, "c": 8.22}, "sites": [["Pb", "4g", 0.2027, 0.1301, 0], ["Pb", "4h", 0.1936, 0.1242, 0.5], ["Zr", "8i", 0.2397, 0.3762, 0.2504], ["O", "4e", 0, 0, 0.2963], ["O", "4f", 0, 0.5, 0.2687], ["O", "4g", 0.1987, 0.9032, 0], ["O", "4h", 0.2235, 0.8446, 0.5], ["O", "8i", 0.0328, 0.2382, 0.2205]], "starting_structure": "a measured one from the Crystallography Open Database"}, "defect_in_r²SCAN": {"supercell_vectors_Å": [[-5.916, 0.0, 8.22], [5.916, 0.0, 8.22], [0.0, 11.826, 0.0]], "the_16_nearest_atoms_from_the_guest_by_charge_Å": {"0": [["O", -0.95, -2.13, -0.15], ["O", 0.66, 0.35, -2.25], ["O", 0.6, -0.6, 2.24], ["O", -0.91, 2.09, 0.81], ["O", 1.89, 1.48, 0.52], ["O", 2.09, -1.44, -0.18], ["Pb", 2.87, -0.27, 1.87], ["Pb", 0.81, 2.91, 1.8], ["Pb", -2.94, -0.21, -2.02], ["Pb", 0.02, -3.03, 1.92], ["Pb", 2.92, -0.18, -2.07], ["Pb", 0.53, 2.9, -2.1], ["Pb", 0.03, -3.05, -2.09], ["Pb", -3.01, -0.08, 2.21], ["Zr", -2.65, 2.93, 0.05], ["Zr", 0.18, -0.09, 4.11]], "-2": [["O", -1.04, -2.06, -0.05], ["O", -1.38, 1.74, 0.73], ["O", 0.66, 0.53, -2.19], ["O", 0.48, -0.56, 2.31], ["O", 1.74, 1.58, 0.62], ["O", 2.08, -1.31, -0.16], ["Pb", 2.76, -0.05, 2.01], ["Pb", 2.88, -0.08, -2.0], ["Pb", 0.36, 2.85, 2.06], ["Pb", -0.12, -2.97, 1.97], ["Pb", 0.43, 2.97, -1.97], ["Pb", -0.08, -3.02, -1.99], ["Pb", -3.08, -0.1, -2.01], ["Pb", -3.03, 0.1, 2.08], ["Zr", 0.14, -0.02, -4.06], ["Zr", -2.78, 3.0, 0.13]]}}}, "notes": {"on all the methods": ["The perfect crystal gains by a distortion that a defect or a carrier set off in another calculation, so it is probably unstable at 0 K. These numbers count from the undistorted form, and a state whose cell has taken up that distortion comes out too low.", "Charges from 0 to −2 were calculated, in a supercell of 80 atoms whose images lie 10.1 Å apart. There, at one mean-value k-point, away from Γ, VASP relaxed 55 defect structures with PBEsol, and then, with r²SCAN, the best at each charge that the defect held. A relaxation stops, often at its first step in the second functional, once it is predicted to gain under 4 meV more in the first or 8 meV in the second (16 after its first step), and that gain is counted. One that runs out of steps may have up to 50 meV left. The size correction (after Kumagai and Oba) uses a static permittivity of 46 to 157 by axis. Of the structures in PBEsol, 28 began from random distortions, at charges of 0, −1 and −2, and three of these came to no usable end. Where PBEsol left other forms near the best there, the lowest few were relaxed in r²SCAN too. That stage found no clearly lower state that is counted.", "No run was made at a positive charge, since the search stops where PBEsol shows no level of the defect's own for more holes, so such a state isn't ruled out.", "This Sr has no valence electron left to give once the defect's charge is −2, so at 0 the further holes are on the host's atoms.", "Only the nearest neighbours are listed, so longer bonds may be left out.", "Every value leaves out spin–orbit coupling, which in r²SCAN narrows the host's gap by 0.29 eV (9%).", "The host was relaxed with its symmetry kept. On a coarser k-mesh that both codes took, VASP's gap with the supercell's PAW files differs from our DFT code's in HSE06 by +0.016 eV (+0.4%), and in DD-RSH-CAM by +0.048 eV (+1.1%). The conduction-band bottom is set by our DFT code's gap, so depths below it from VASP's cells would change by as much against VASP's own.", "DD-RSH-CAM's share of exact exchange comes from the electronic permittivity in r²SCAN, and wasn't made self-consistent. Fitted to the screening in the random-phase approximation on r²SCAN's bands, its inverse range is 1.36 Å⁻¹.", "The search can still miss a lower structure. In 91 settled defects of a random sample, twelve further random starting structures at each charge that they held lowered the least energy at some Fermi level by over 0.1 eV in 11, in r²SCAN's first supercell. The median of those falls was 0.4 eV (17% of the gap), and the largest 1.9 eV. Counting unstable charges too, 27 of 424 states fell by over 0.1 eV. This record's values include no such further random structures.", "To scale any error here, 0.1 eV is 2.6% of this crystal's gap in HSE06. The tests and other runs of ours that the methods' notes cite mostly used earlier builds of the programs."], "on r²SCAN": ["Aligned by the mean electrostatic potential, HSE06's valence-band top lies 0.45 eV below r²SCAN's, and its conduction-band bottom 0.14 eV above r²SCAN's, whose gap is 3.27 eV with the supercell's settings. Unless it is said below, a deep level stays put while those edges move, so its depth changes by that edge's shift.", "With r²SCAN, VASP also relaxed the states that are stable or nearly so in a larger supercell, of 160 atoms whose images lie 14.4 Å apart, and corrected them likewise. That changed their energies by −0.10 eV at 0, −0.04 eV at −1 with the hole trapped, −0.11 eV at −1 with the hole trapped in another way, −0.07 eV at −1 with the hole trapped in another way and −0.15 eV at −2. One more state was run in that cell, but at a charge of −1, a carrier that was held in the first cell didn't stay localised there by our test, which can be too strict, so its energy is less sure. The results include those changes, while the structures and the relaxation that follows a capture are the first cell's. Any other charge takes the change of the nearest one that was repeated without a trapped carrier. Counting from the valence-band top, the first cell alone gave (0/−2) at 0.83 eV. A still larger cell might move the formation energy by up to as much again, either way.", "The level (0/−2) takes more than one electron at once (negative U), and there the charge −1 lies 0.25 eV higher.", "At a charge of −2, it has 6 O at 2.31 to 2.47 Å, where Zr had 6 O at 2.04 to 2.21 Å. At a charge of 0, it has 6 O at 2.34 to 2.55 Å, where Zr had 6 O at 2.04 to 2.21 Å, and one O atom has moved 1.0 Å off its site.", "These energies put the crystal 34 meV per atom above its competing phases of other formulas, so it is taken as level with them, which narrows the chemical potentials' range or fixes them.", "The following capture's numbers are only for information, and aren't settled, since a carrier didn't stay localised in the larger supercell. At a charge of 0 the defect can capture an electron from the conduction-band bottom, which frees 2.80 eV. The atoms then move, by 13.2 amu^½ Å in mass-weighted distance, and give 1.49 eV to phonons, so the emission peaks at 1.31 eV. Of that relaxation, 0.22 eV is the correction for the cell's size, mostly for the ions' polarisation beyond it. The motion and its forces are only those within the cell. By the forces that set off that motion, the phonons' mean energy is 52 meV, and so the Huang–Rhys factor is 29. That makes the band 0.66 eV wide at half its height in the cold, and 0.75 eV at 300 K. The two states' parabolas cross 0.29 eV up, which is the classical barrier to capture without light. Any error in HSE06's gap passes into these energies. This capture is at the level (0/−1), 1.05 eV above the valence-band top and 2.80 eV below the conduction-band bottom. That isn't among the levels above, since the state at a charge of −1 misses being stable by 0.25 eV where it comes nearest. In that state, with one unpaired electron and 73% of the atoms' spin on three O and one Pb, it has 6 O at 2.35 to 2.49 Å, where Zr had 6 O at 2.04 to 2.21 Å.", "O₂ is taken as no richer than at 1000 K and 1 bar, and all else is at 0 K. With the Fermi level less than 1.59 eV below the conduction-band bottom its energy is below zero, so it would form until it had pushed the Fermi level back.", "In such a compound of Pb, HSE06's gap may be too wide as well as too narrow, and the levels' depths err with it. The edges' error also passes into the formation energies of charged states, and of those with a shallow or localised carrier.", "The chemical potentials rest on energies at 0 K in r²SCAN, by our DFT code, of the elements, the host and any competing phases, each relaxed within its symmetry and searched for lower magnetic states in small cells. Those phases were picked from lists of known and predicted crystals by earlier calculations and learned potentials' estimates, so one may have been missed. Unmeasured cells that seem to be only the host with a little of the guest weren't counted.", "The potentials depend on a compound of which our lists have no measured structure. If it isn't really so stable, the defect would usually cost less.", "Between the charges 0 and −2 this Sr's Bader charge changes by only 0.02 e, so the carriers that make that difference probably lie mostly on the host's atoms."], "on HSE06": ["Our DFT code then relaxed the perfect cell and five of the defect's structures in HSE06, on the same lattice. The perfect cell's atoms moved by up to 0.05 Å, which gained 0.08 eV, and the defect's structures were given the same moves beforehand. The valence-band top and the gap of 3.92 eV are HSE06's by our DFT code for the crystal's own cell, whose atoms were relaxed likewise, but on a k-mesh and with its symmetry kept. That widened the gap by 0.07 eV.", "At each structure's end our DFT code searched for a lower electronic state, with the net spin free. The atoms were held in that search, so it can miss a state that is lower only once they have moved. For the states that count it found none more than 0.03 eV lower.", "At a charge of −2 the defect was also relaxed from the structure and spin that it has in DD-RSH-CAM, which gave no clearly lower state that it holds tightly.", "With r²SCAN, VASP also relaxed the states that are stable or nearly so in a larger supercell, of 160 atoms whose images lie 14.4 Å apart, and corrected them likewise. That changed their energies by −0.10 eV at 0, −0.11 eV at −1 and −0.15 eV at −2. One more state was run in that cell, but at a charge of −1, a carrier that was held in the first cell didn't stay localised there by our test, which can be too strict, so its energy is less sure. HSE06 wasn't run in that cell, and its energies at those charges are given the same changes. Any other charge takes the change of the nearest one that was repeated without a trapped carrier. Where its own hole is spread and not trapped, that state takes the change of the one without it.", "As the Fermi level rises through the gap, the defect's charge goes from 0 to −2. (0/−2) lies 0.78 eV above the valence-band top and 3.15 eV below the conduction-band bottom. It takes more than one electron at once (negative U), and there the charge −1 lies 0.41 eV higher. No positive state was found to be stable in the gap.", "Counting from the valence-band top, the study from r²SCAN's energies, in HSE06's gap of 3.85 eV on r²SCAN's structure, has (0/−2) at 0.80 eV.", "At a charge of −2, it has 6 O at 2.32 to 2.48 Å, where Zr had 6 O at 2.03 to 2.23 Å.", "The defect's own relaxation in HSE06 gained 0.06 eV at 0, 0.06 eV at −1 and 0.04 eV at −2.", "The following capture's numbers are only for information, and aren't settled, since one of its two states isn't counted as stable. At a charge of 0 the defect can capture an electron from the conduction-band bottom, which frees 2.73 eV. The atoms then move, by 13.2 amu^½ Å in mass-weighted distance, and give 1.46 eV to phonons, so the emission peaks at 1.28 eV. Of that relaxation, 0.20 eV is the correction for the cell's size, mostly for the ions' polarisation beyond it. The motion and its forces are only those within the cell. By the forces that set off that motion, the phonons' mean energy is 53 meV, and so the Huang–Rhys factor is 27. That makes the band 0.66 eV wide at half its height in the cold, and 0.75 eV at 300 K. The two states' parabolas cross 0.28 eV up, which is the classical barrier to capture without light. Any error in HSE06's gap passes into these energies. This capture is at the level (0/−1), 1.19 eV above the valence-band top and 2.73 eV below the conduction-band bottom. That isn't among the levels above, since the state at a charge of −1 misses being stable by 0.41 eV where it comes nearest. In that state, with one unpaired electron and 80% of the atoms' spin on three O and one Pb, it has 6 O at 2.35 to 2.49 Å, where Zr had 6 O at 2.03 to 2.23 Å.", "In such a compound of Pb, HSE06's gap may be too wide as well as too narrow, and the levels' depths err with it."], "on DD-RSH-CAM": ["Our DFT code then relaxed the perfect cell and five of the defect's structures in DD-RSH-CAM, on the same lattice. The perfect cell's atoms moved by up to 0.17 Å, which gained 0.35 eV, and the defect's structures were given the same moves beforehand. The valence-band top and the gap of 4.42 eV are DD-RSH-CAM's by our DFT code for the crystal's own cell, whose atoms were relaxed likewise, but on a k-mesh and with its symmetry kept. That widened the gap by 0.08 eV. DD-RSH-CAM's share of exact exchange falls from 100% at short range to 18% at long range, which is the inverse of the crystal's electronic permittivity, and is half way between at 0.4 Å. Where a band edge is made of d levels whose shell isn't full, DD-RSH-CAM's gap can be far too wide: by 1 to 3 eV in the monoxides from MnO to NiO (Liu et al., 2020, J. Phys.: Condens. Matter 32, 015502). In our tests it is 0.7 eV too wide in TiO₂, whose shell is empty, and in LiCoO₂, whose cobalt has no moment, it is 6.5 eV where HSE06 gives 4.2.", "At each structure's end our DFT code searched for a lower electronic state, with the net spin free. The atoms were held in that search, so it can miss a state that is lower only once they have moved. For the states that count it found none more than 0.03 eV lower.", "At a charge of −2 the defect was also relaxed from the structure and spin that it has in HSE06, which gave no clearly lower state that it holds tightly.", "With r²SCAN, VASP also relaxed the states that are stable or nearly so in a larger supercell, of 160 atoms whose images lie 14.4 Å apart, and corrected them likewise. That changed their energies by −0.10 eV at 0, −0.11 eV at −1 and −0.15 eV at −2. One more state was run in that cell, but at a charge of −1, a carrier that was held in the first cell didn't stay localised there by our test, which can be too strict, so its energy is less sure. DD-RSH-CAM wasn't run in that cell, and its energies at those charges are given the same changes. Any other charge takes the change of the nearest one that was repeated without a trapped carrier. Where its own hole is spread and not trapped, that state takes the change of the one without it.", "As the Fermi level rises through the gap, the defect's charge goes from 0 to −2. (0/−2) lies 1.07 eV above the valence-band top and 3.35 eV below the conduction-band bottom. It takes more than one electron at once (negative U), and there the charge −1 lies 0.43 eV higher. No positive state was found to be stable in the gap.", "Counting from the valence-band top, the study from r²SCAN's energies, in HSE06's gap of 3.9 eV, has (0/−2) at 0.80 eV. That puts (0/−2) 3.05 eV below HSE06's conduction-band bottom.", "At a charge of −2, it has 6 O at 2.30 to 2.50 Å, where Zr had 6 O at 2.01 to 2.26 Å. At a charge of 0, it has 6 O at 2.35 to 2.61 Å, where Zr had 6 O at 2.01 to 2.26 Å, and lies 0.3 Å off the site, and one O atom has moved 1.1 Å off its site.", "The defect's own relaxation in DD-RSH-CAM gained 0.33 eV at 0, 0.33 eV at −1 and 0.24 eV at −2.", "The following capture's numbers are only for information, and aren't settled, since one of its two states isn't counted as stable. At a charge of 0 the defect can capture an electron from the conduction-band bottom, which frees 2.92 eV. The atoms then move, by 13.4 amu^½ Å in mass-weighted distance, and give 1.68 eV to phonons, so the emission peaks at 1.24 eV. Of that relaxation, 0.21 eV is the correction for the cell's size, mostly for the ions' polarisation beyond it. The motion and its forces are only those within the cell. By the forces that set off that motion, the phonons' mean energy is 54 meV, and so the Huang–Rhys factor is 31. That makes the band 0.71 eV wide at half its height in the cold, and 0.80 eV at 300 K. The two states' parabolas cross 0.23 eV up, which is the classical barrier to capture without light. Any error in DD-RSH-CAM's gap passes into these energies. This capture is at the level (0/−1), 1.50 eV above the valence-band top and 2.92 eV below the conduction-band bottom. That isn't among the levels above, since the state at a charge of −1 misses being stable by 0.43 eV where it comes nearest. In that state, with one unpaired electron and 88% of the atoms' spin on three O and one Pb, it has 6 O at 2.34 to 2.51 Å, where Zr had 6 O at 2.01 to 2.26 Å."]}, "run_times": ["HSE06 single point, with a search for lower states, in our DFT code (80 atoms): 17 s on one H100.", "HSE06 relaxation, with a search for lower states, in our DFT code (80 atoms): 17 s on one H200.", "HSE06 band edges of the host in our DFT code (40 atoms): 43 s on 16 vCPUs (AMD EPYC).", "HSE06 relaxation of the host's own cell in our DFT code (40 atoms): 519 s on 8 vCPUs (Intel Xeon).", "HSE06 band edges of the host in our DFT code (40 atoms): 272 s on 8 vCPUs (Intel Xeon).", "HSE06 relaxation, with a search for lower states, in our DFT code, 5 runs (80 atoms): 868 to 2,694 s each on 8 vCPUs (Intel Xeon).", "DD-RSH-CAM single point, with a search for lower states, in our DFT code, 2 runs (80 atoms): 790 to 841 s each on 8 vCPUs (AMD EPYC).", "DD-RSH-CAM relaxation, with a search for lower states, in our DFT code, 7 runs (80 atoms): 965 to 11,263 s each on 8 vCPUs (AMD EPYC, Intel Xeon).", "DD-RSH-CAM band edges of the host in our DFT code (40 atoms): 105 s on 16 vCPUs (AMD EPYC).", "DD-RSH-CAM relaxation of the host's own cell in our DFT code (40 atoms): 431 s on 8 vCPUs (AMD EPYC).", "DD-RSH-CAM band edges of the host in our DFT code (40 atoms): 444 s on 8 vCPUs (Intel Xeon).", "HSE06 single point, with a search for lower states, in our DFT code (80 atoms): 458 s on 8 vCPUs (AMD EPYC).", "HSE06 single point of a reference in our DFT code, 2 runs (1 to 2 atoms): 17 to 41 s each on 8 vCPUs (AMD EPYC).", "r²SCAN single point, with a search for lower states, in our DFT code, 3 runs (80 atoms): 49 to 133 s each on 8 vCPUs (AMD EPYC, Intel Xeon).", "r²SCAN single point of a reference in our DFT code, 2 runs (1 to 2 atoms): 3 to 8 s each on 8 vCPUs (AMD EPYC)."]}